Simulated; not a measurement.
{"material": "amorphous SrO on GaAs", "family": "amorphous insulators on silicon, germanium and other cubic channels", "design": {"channel": "GaAs", "host": "Sr", "guest": null, "share": 0.2, "nitrogen": 0}, "what": "one periodic stack of amorphous SrO and GaAs(001), with two interfaces", "formula": "Ga48Sr63As40O75", "method": "A stack is periodic, with two abrupt interfaces on GaAs(001), and has no native oxide, interlayer, hydrogen or fixed charge. Both of the channel's faces end in Ga. The insulator has just enough extra anions to take the electrons of the faces' cut bonds. The insulator was melted and quenched between the faces by the learned potential PET-MAD, with every mass set to 25 u, under restraints that keep the channel whole, its back bonds free of anions, the anions apart and the film unpolarised. Then r²SCAN relaxed it for up to about eight steps at one k-point, with the channel's inner planes held, and lined up the two sides by the potentials at their atoms. The insulator's edges are medians over 6 cells of the glass alone, which PET-MAD quenched and r²SCAN relaxed. They are from PBE0 with 1/ε∞ of exact exchange, in one snapshot of PET-MAD's zero-point and 300 K vibrations. The channel's edges are HSE06's at r²SCAN's lattice, with the valence edge raised as spin–orbit coupling raises r²SCAN's. The code is our DFT code, but for the channel's lattice and spin–orbit shift and the glass's ε∞, which are VASP's.", "check_against_measurements": {"summary": "This method failed its check, against internal photoemission from one group on 12 channels and photoemission from seven groups on silicon. Between channels, a change in the insulator's conduction edge over the channel's valence edge was 0.68 eV off (root mean square), where 0.5 was allowed and predicting no change gives 0.70. A change of insulator was 0.69 eV off for electrons, against 0.64, and 0.87 for holes, against 0.92. Without silica, both were about twice as far off as predicting no change. Against internal photoemission, the conduction edges of insulators other than silica lay 0.5 eV too low on silicon, on average, and 0.5 eV too high on germanium. Barriers for holes were 0.7 eV too high on average, and Al₂O₃'s and HfO₂'s on silicon 0.9 to 2.3 eV too high. Nine of the alloy channels weren't compared, SiGe among them. The channel's gap, which the barrier for electrons subtracts, is unchecked, as are the density, the permittivity and the bonds.", "properties": {}}, "caveats": ["The potential feels no long-range field, and it sets where the ions near the interface end up, and so the interface's dipole. Melting eight pairs again in r²SCAN moved their mean barriers by up to 0.7 eV, and the standard errors leave that out.", "A stack has a gap if r²SCAN gives it over 0.3 eV at its one k-point. The others are averaged in, and the mean is unsound if they are the majority.", "By our own rule, a cell is partly crystallised if its cations' strongest Bragg peak is over half a perfect crystal's. Glassy ones have 0.15 to 0.4 of it, and some lie between.", "The hybrid's gaps of these glasses can miss those of real films by about 2 eV either way. Silica's is 9.9 eV against a measured 8.9 (Afanas'ev and Stesmans, 2000)."], "this_stack": {"electron_barrier_ev": 1.365, "hole_barrier_ev": 1.529, "r2scan_gap_at_one_k_point_ev": 0.069}, "mean_of_all_stacks": {"electron_barrier_ev": 1.093, "hole_barrier_ev": 1.801, "percent_with_a_gap": 80.0}, "partly_crystallised": false, "strongest_bragg_peak_of_the_cations": 0.184, "mean_atom_of_the_channel_faces": {"bonds_to_insulator_anions": 1.875, "bonds_to_insulator_cations": 0.0, "bonds_along_the_face": 0.125, "share_with_under_four_bonds": 0.0}, "largest_force_left_ev_angstrom": 0.339, "quench_ps": 13.8, "structure_from_learned_potential": {"lattice_angstrom": [[11.336, 0.0, 0.0], [0.0, 11.336, 0.0], [0.0, 0.0, 37.511]], "sites_fractional": [["Ga", 0.0114, 0.019, 0.3812], ["Ga", 0.2496, 0.2235, 0.3747], ["Ga", 0.9875, 0.4717, 0.3789], ["Ga", 0.2559, 0.769, 0.3795], ["Ga", 0.475, 0.9832, 0.3792], ["Ga", 0.7661, 0.2633, 0.3761], ["Ga", 0.5549, 0.5467, 0.3813], ["Ga", 0.7098, 0.7053, 0.382], ["As", 0.1315, 0.3703, 0.3395], ["As", 0.3834, 0.1204, 0.3368], ["As", 0.1154, 0.8753, 0.3417], ["As", 0.3786, 0.6275, 0.3427], ["As", 0.6262, 0.3809, 0.3411], ["As", 0.8764, 0.1232, 0.3395], ["As", 0.6254, 0.872, 0.3437], ["As", 0.8756, 0.6211, 0.344], ["Ga", 0.0003, 0.2491, 0.3019], ["Ga", 0.2453, 0.9966, 0.3029], ["Ga", 0.9968, 0.747, 0.3042], ["Ga", 0.255, 0.5036, 0.3033], ["Ga", 0.5053, 0.2555, 0.3024], ["Ga", 0.7479, 0.9972, 0.3037], ["Ga", 0.4996, 0.7525, 0.3037], ["Ga", 0.7533, 0.5002, 0.3033], ["As", 0.125, 0.125, 0.2644], ["As", 0.375, 0.375, 0.2644], ["As", 0.125, 0.625, 0.2644], ["As", 0.375, 0.875, 0.2644], ["As", 0.625, 0.125, 0.2644], ["As", 0.875, 0.375, 0.2644], ["As", 0.625, 0.625, 0.2644], ["As", 0.875, 0.875, 0.2644], ["Ga", 0.0, 0.0, 0.2267], ["Ga", 0.25, 0.25, 0.2267], ["Ga", 0.0, 0.5, 0.2267], ["Ga", 0.25, 0.75, 0.2267], ["Ga", 0.5, 0.0, 0.2267], ["Ga", 0.75, 0.25, 0.2267], ["Ga", 0.5, 0.5, 0.2267], ["Ga", 0.75, 0.75, 0.2267], ["As", 0.125, 0.375, 0.1889], ["As", 0.375, 0.125, 0.1889], ["As", 0.125, 0.875, 0.1889], ["As", 0.375, 0.625, 0.1889], ["As", 0.625, 0.375, 0.1889], ["As", 0.875, 0.125, 0.1889], ["As", 0.625, 0.875, 0.1889], ["As", 0.875, 0.625, 0.1889], ["Ga", 0.0, 0.25, 0.1511], ["Ga", 0.25, 0.0, 0.1511], ["Ga", 0.0, 0.75, 0.1511], ["Ga", 0.25, 0.5, 0.1511], ["Ga", 0.5, 0.25, 0.1511], ["Ga", 0.75, 0.0, 0.1511], ["Ga", 0.5, 0.75, 0.1511], ["Ga", 0.75, 0.5, 0.1511], ["As", 0.125, 0.125, 0.1133], ["As", 0.375, 0.375, 0.1133], ["As", 0.125, 0.625, 0.1133], ["As", 0.375, 0.875, 0.1133], ["As", 0.625, 0.125, 0.1133], ["As", 0.875, 0.375, 0.1133], ["As", 0.625, 0.625, 0.1133], ["As", 0.875, 0.875, 0.1133], ["Ga", 0.9993, 0.0038, 0.0738], ["Ga", 0.2483, 0.251, 0.075], ["Ga", 0.9975, 0.5036, 0.0741], ["Ga", 0.2462, 0.7534, 0.0744], ["Ga", 0.5049, 0.9977, 0.0754], ["Ga", 0.7493, 0.2485, 0.0748], ["Ga", 0.5, 0.4993, 0.0745], ["Ga", 0.7525, 0.7473, 0.0748], ["As", 0.1148, 0.3703, 0.0366], ["As", 0.3856, 0.1306, 0.0383], ["As", 0.1256, 0.8837, 0.0337], ["As", 0.3713, 0.626, 0.0368], ["As", 0.6242, 0.37, 0.0356], ["As", 0.8701, 0.1266, 0.0343], ["As", 0.6293, 0.8708, 0.0369], ["As", 0.8751, 0.63, 0.032], ["Ga", 0.9767, 0.267, 0.9948], ["Ga", 0.2888, 0.9954, 0.9999], ["Ga", 0.9746, 0.7857, 0.9939], ["Ga", 0.2497, 0.4872, 0.0015], ["Ga", 0.479, 0.2647, 0.9952], ["Ga", 0.7521, 0.9881, 0.9968], ["Ga", 0.4924, 0.7608, 0.9999], ["Ga", 0.7613, 0.4785, 0.9978], ["O", 0.2571, 0.0508, 0.9551], ["Sr", 0.4887, 0.9274, 0.9263], ["Sr", 0.7362, 0.8853, 0.5565], ["Sr", 0.24, 0.2597, 0.9446], ["O", 0.7066, 0.903, 0.7006], ["Sr", 0.9922, 0.2202, 0.8799], ["Sr", 0.1496, 0.741, 0.7875], ["Sr", 0.1798, 0.7467, 0.6205], ["O", 0.8851, 0.6271, 0.8916], ["Sr", 0.3458, 0.5393, 0.5453], ["Sr", 0.9264, 0.6607, 0.5517], ["Sr", 0.9924, 0.5446, 0.9413], ["O", 0.5247, 0.5179, 0.8836], ["Sr", 0.95, 0.0333, 0.4905], ["O", 0.5236, 0.461, 0.5795], ["Sr", 0.8649, 0.2493, 0.6105], ["Sr", 0.6458, 0.1002, 0.8387], ["O", 0.1985, 0.7004, 0.4192], ["O", 0.8809, 0.3852, 0.9771], ["O", 0.4369, 0.1088, 0.8409], ["O", 0.2179, 0.2512, 0.8811], ["O", 0.2883, 0.2779, 0.4197], ["O", 0.3045, 0.8283, 0.8938], ["O", 0.1432, 0.5466, 0.6535], ["O", 0.6321, 0.3164, 0.4955], ["O", 0.2376, 0.3625, 0.5529], ["Sr", 0.9249, 0.5663, 0.8319], ["Sr", 0.2832, 0.0224, 0.4395], ["O", 0.9083, 0.4483, 0.5782], ["O", 0.3594, 0.7123, 0.5808], ["Sr", 0.8356, 0.3167, 0.7859], ["Sr", 0.1762, 0.4249, 0.8154], ["O", 0.4975, 0.6883, 0.8089], ["O", 0.1511, 0.6189, 0.8415], ["O", 0.9424, 0.0201, 0.4246], ["O", 0.3164, 0.297, 0.6424], ["O", 0.5094, 0.7104, 0.9534], ["Sr", 0.2179, 0.9539, 0.7232], ["Sr", 0.6265, 0.1256, 0.5234], ["O", 0.6358, 0.2742, 0.8005], ["O", 0.4356, 0.1013, 0.553], ["Sr", 0.3909, 0.569, 0.7564], ["O", 0.0643, 0.4781, 0.4224], ["O", 0.7069, 0.2147, 0.4183], ["Sr", 0.3685, 0.6535, 0.8588], ["O", 0.6779, 0.0452, 0.9575], ["Sr", 0.1826, 0.063, 0.6418], ["O", 0.4156, 0.374, 0.7209], ["O", 0.1684, 0.1616, 0.7011], ["O", 0.7164, 0.9528, 0.4921], ["O", 0.4593, 0.0555, 0.7423], ["O", 0.9645, 0.2576, 0.4869], ["Sr", 0.4173, 0.2985, 0.8691], ["O", 0.9769, 0.3569, 0.83], ["O", 0.5833, 0.2276, 0.647], ["O", 0.9551, 0.8649, 0.5317], ["Sr", 0.7136, 0.7218, 0.4826], ["Sr", 0.0449, 0.7791, 0.8756], ["Sr", 0.8311, 0.7553, 0.7523], ["O", 0.0281, 0.2135, 0.951], ["O", 0.8784, 0.1348, 0.7574], ["O", 0.3595, 0.3744, 0.9893], ["O", 0.0498, 0.7552, 0.9506], ["Sr", 0.7146, 0.2548, 0.9407], ["O", 0.1719, 0.0129, 0.4926], ["O", 0.4992, 0.2625, 0.9456], ["Sr", 0.4323, 0.9021, 0.7871], ["Sr", 0.1718, 0.8331, 0.5281], ["O", 0.7589, 0.7731, 0.4226], ["Sr", 0.4419, 0.2404, 0.7768], ["O", 0.1289, 0.8671, 0.6698], ["Sr", 0.0553, 0.258, 0.4316], ["Sr", 0.591, 0.4838, 0.8198], ["Sr", 0.4939, 0.4211, 0.6615], ["Sr", 0.0262, 0.6512, 0.4576], ["O", 0.8971, 0.0584, 0.6485], ["O", 0.1462, 0.1081, 0.392], ["Sr", 0.2106, 0.3746, 0.7015], ["Sr", 0.2498, 0.0226, 0.8618], ["Sr", 0.4802, 0.4927, 0.9471], ["O", 0.3864, 0.8763, 0.9849], ["O", 0.873, 0.8995, 0.9747], ["O", 0.9227, 0.7812, 0.8165], ["O", 0.6995, 0.6743, 0.5467], ["Sr", 0.263, 0.7394, 0.9501], ["O", 0.0215, 0.8467, 0.7435], ["O", 0.4912, 0.482, 0.4209], ["O", 0.1904, 0.9438, 0.5827], ["O", 0.3885, 0.4156, 0.8136], ["O", 0.18, 0.529, 0.7546], ["O", 0.8814, 0.366, 0.673], ["Sr", 0.0411, 0.4084, 0.5262], ["Sr", 0.4577, 0.2651, 0.5932], ["O", 0.7663, 0.0945, 0.5737], ["O", 0.7723, 0.5445, 0.7799], ["Sr", 0.9334, 0.5517, 0.6406], ["Sr", 0.7532, 0.5069, 0.7081], ["O", 0.8953, 0.6507, 0.6988], ["Sr", 0.9773, 0.9788, 0.5899], ["O", 0.6885, 0.4966, 0.9552], ["Sr", 0.6924, 0.7772, 0.8296], ["O", 0.6488, 0.8586, 0.8865], ["O", 0.0673, 0.1838, 0.594], ["Sr", 0.1158, 0.6725, 0.7068], ["O", 0.3551, 0.8861, 0.394], ["Sr", 0.1553, 0.3705, 0.6108], ["Sr", 0.5148, 0.2753, 0.4385], ["O", 0.3303, 0.7701, 0.7382], ["Sr", 0.5152, 0.8182, 0.6864], ["O", 0.588, 0.6061, 0.6722], ["Sr", 0.8021, 0.3683, 0.4601], ["O", 0.0235, 0.9962, 0.8851], ["Sr", 0.2229, 0.1386, 0.5448], ["O", 0.6677, 0.9383, 0.7952], ["O", 0.7797, 0.1661, 0.8869], ["O", 0.8865, 0.3554, 0.395], ["Sr", 0.9848, 0.9813, 0.793], ["O", 0.6095, 0.8675, 0.6086], ["Sr", 0.0587, 0.0007, 0.9481], ["Sr", 0.9106, 0.8557, 0.6725], ["O", 0.4987, 0.0569, 0.422], ["Sr", 0.2792, 0.5025, 0.414], ["Sr", 0.6819, 0.0385, 0.639], ["Sr", 0.6807, 0.0514, 0.7437], ["Sr", 0.4199, 0.1576, 0.6857], ["Sr", 0.7023, 0.4582, 0.5433], ["O", 0.3867, 0.9761, 0.6552], ["O", 0.855, 0.5581, 0.4894], ["Sr", 0.6819, 0.6547, 0.9131], ["Sr", 0.569, 0.661, 0.6023], ["O", 0.1263, 0.618, 0.5155], ["O", 0.2027, 0.9402, 0.8034], ["Sr", 0.412, 0.9264, 0.5923], ["Sr", 0.9533, 0.1785, 0.6988], ["Sr", 0.7191, 0.994, 0.4288], ["O", 0.9585, 0.7532, 0.6107], ["O", 0.2114, 0.5264, 0.9549], ["Sr", 0.8049, 0.9697, 0.9096]]}, "structure_after_r2scan": {"lattice_angstrom": [[11.336, 0.0, 0.0], [0.0, 11.336, 0.0], [0.0, 0.0, 37.511]], "sites_fractional": [["Ga", 0.0118, 0.0178, 0.3823], ["Ga", 0.2494, 0.2218, 0.3758], ["Ga", 0.988, 0.4711, 0.3804], ["Ga", 0.2577, 0.7671, 0.3814], ["Ga", 0.4748, 0.9823, 0.3804], ["Ga", 0.766, 0.2634, 0.3775], ["Ga", 0.557, 0.5485, 0.3837], ["Ga", 0.7107, 0.7074, 0.383], ["As", 0.1312, 0.3696, 0.3401], ["As", 0.3834, 0.1198, 0.3373], ["As", 0.1167, 0.874, 0.3417], ["As", 0.3781, 0.6258, 0.3422], ["As", 0.625, 0.3804, 0.341], ["As", 0.8758, 0.1222, 0.3395], ["As", 0.6249, 0.8718, 0.3437], ["As", 0.8763, 0.6214, 0.3447], ["Ga", 0.0002, 0.2489, 0.3026], ["Ga", 0.246, 0.9967, 0.3035], ["Ga", 0.9964, 0.7459, 0.3044], ["Ga", 0.2536, 0.5026, 0.3036], ["Ga", 0.5047, 0.2544, 0.3027], ["Ga", 0.7467, 0.9962, 0.3038], ["Ga", 0.4995, 0.7521, 0.304], ["Ga", 0.7538, 0.5007, 0.304], ["As", 0.125, 0.125, 0.2644], ["As", 0.375, 0.375, 0.2644], ["As", 0.125, 0.625, 0.2644], ["As", 0.375, 0.875, 0.2644], ["As", 0.625, 0.125, 0.2644], ["As", 0.875, 0.375, 0.2644], ["As", 0.625, 0.625, 0.2644], ["As", 0.875, 0.875, 0.2644], ["Ga", 0.0, 0.0, 0.2267], ["Ga", 0.25, 0.25, 0.2267], ["Ga", 0.0, 0.5, 0.2267], ["Ga", 0.25, 0.75, 0.2267], ["Ga", 0.5, 0.0, 0.2267], ["Ga", 0.75, 0.25, 0.2267], ["Ga", 0.5, 0.5, 0.2267], ["Ga", 0.75, 0.75, 0.2267], ["As", 0.125, 0.375, 0.1889], ["As", 0.375, 0.125, 0.1889], ["As", 0.125, 0.875, 0.1889], ["As", 0.375, 0.625, 0.1889], ["As", 0.625, 0.375, 0.1889], ["As", 0.875, 0.125, 0.1889], ["As", 0.625, 0.875, 0.1889], ["As", 0.875, 0.625, 0.1889], ["Ga", 0.0, 0.25, 0.1511], ["Ga", 0.25, 0.0, 0.1511], ["Ga", 0.0, 0.75, 0.1511], ["Ga", 0.25, 0.5, 0.1511], ["Ga", 0.5, 0.25, 0.1511], ["Ga", 0.75, 0.0, 0.1511], ["Ga", 0.5, 0.75, 0.1511], ["Ga", 0.75, 0.5, 0.1511], ["As", 0.125, 0.125, 0.1133], ["As", 0.375, 0.375, 0.1133], ["As", 0.125, 0.625, 0.1133], ["As", 0.375, 0.875, 0.1133], ["As", 0.625, 0.125, 0.1133], ["As", 0.875, 0.375, 0.1133], ["As", 0.625, 0.625, 0.1133], ["As", 0.875, 0.875, 0.1133], ["Ga", 0.9998, 0.0037, 0.0741], ["Ga", 0.2482, 0.2513, 0.0751], ["Ga", 0.9963, 0.5042, 0.0743], ["Ga", 0.2458, 0.7542, 0.0744], ["Ga", 0.5047, 0.9973, 0.0756], ["Ga", 0.7487, 0.2497, 0.075], ["Ga", 0.4983, 0.5007, 0.0744], ["Ga", 0.7513, 0.7483, 0.0747], ["As", 0.1136, 0.3701, 0.0377], ["As", 0.3856, 0.1309, 0.0394], ["As", 0.127, 0.8851, 0.0344], ["As", 0.3712, 0.6287, 0.0369], ["As", 0.6219, 0.3704, 0.0366], ["As", 0.8712, 0.1275, 0.0359], ["As", 0.6277, 0.8719, 0.0371], ["As", 0.8748, 0.6306, 0.0332], ["Ga", 0.9748, 0.2689, 0.9959], ["Ga", 0.289, 0.9985, 0.9999], ["Ga", 0.975, 0.786, 0.9957], ["Ga", 0.2479, 0.4875, 0.0026], ["Ga", 0.4762, 0.2653, 0.9961], ["Ga", 0.7532, 0.9914, 0.9983], ["Ga", 0.4897, 0.7665, 0.9988], ["Ga", 0.759, 0.4806, 0.9993], ["O", 0.2513, 0.0598, 0.9567], ["Sr", 0.4749, 0.9453, 0.9193], ["Sr", 0.7362, 0.8841, 0.5591], ["Sr", 0.2338, 0.2668, 0.9441], ["O", 0.7131, 0.8988, 0.7031], ["Sr", 0.9869, 0.2208, 0.8804], ["Sr", 0.1403, 0.7467, 0.789], ["Sr", 0.1813, 0.7502, 0.6216], ["O", 0.8794, 0.6339, 0.8928], ["Sr", 0.3399, 0.5421, 0.5435], ["Sr", 0.929, 0.6603, 0.5529], ["Sr", 0.9846, 0.5472, 0.9419], ["O", 0.5175, 0.5179, 0.885], ["Sr", 0.9492, 0.0307, 0.4914], ["O", 0.5207, 0.4633, 0.5782], ["Sr", 0.8719, 0.2547, 0.6109], ["Sr", 0.6398, 0.0958, 0.8409], ["O", 0.2016, 0.6976, 0.4208], ["O", 0.8771, 0.3861, 0.9794], ["O", 0.4419, 0.0887, 0.8602], ["O", 0.2119, 0.2527, 0.8805], ["O", 0.2884, 0.2746, 0.4208], ["O", 0.2906, 0.8268, 0.8944], ["O", 0.142, 0.5502, 0.6546], ["O", 0.6338, 0.3168, 0.4964], ["O", 0.2408, 0.3609, 0.5529], ["Sr", 0.9187, 0.5701, 0.8327], ["Sr", 0.2832, 0.0224, 0.4406], ["O", 0.9133, 0.4504, 0.5795], ["O", 0.3566, 0.7164, 0.5798], ["Sr", 0.8191, 0.3193, 0.7892], ["Sr", 0.1663, 0.4231, 0.8159], ["O", 0.4871, 0.6892, 0.8107], ["O", 0.1427, 0.619, 0.8423], ["O", 0.9418, 0.0214, 0.4253], ["O", 0.3122, 0.2987, 0.6431], ["O", 0.5021, 0.7065, 0.9538], ["Sr", 0.2176, 0.9564, 0.724], ["Sr", 0.6286, 0.1276, 0.525], ["O", 0.6177, 0.2753, 0.8054], ["O", 0.4378, 0.1012, 0.5548], ["Sr", 0.3797, 0.5725, 0.7585], ["O", 0.0645, 0.4751, 0.4239], ["O", 0.7064, 0.2145, 0.4192], ["Sr", 0.3575, 0.6506, 0.8599], ["O", 0.6838, 0.0539, 0.9595], ["Sr", 0.177, 0.0701, 0.6425], ["O", 0.4135, 0.3822, 0.7211], ["O", 0.1654, 0.1658, 0.7026], ["O", 0.7193, 0.9536, 0.4944], ["O", 0.4511, 0.0632, 0.7446], ["O", 0.9615, 0.2543, 0.4879], ["Sr", 0.4154, 0.2958, 0.8697], ["O", 0.966, 0.3597, 0.8318], ["O", 0.5756, 0.229, 0.6476], ["O", 0.9542, 0.8641, 0.5332], ["Sr", 0.7236, 0.7264, 0.4844], ["Sr", 0.0406, 0.782, 0.8766], ["Sr", 0.8259, 0.7577, 0.752], ["O", 0.0243, 0.2165, 0.9522], ["O", 0.8655, 0.1397, 0.7594], ["O", 0.356, 0.3734, 0.991], ["O", 0.0475, 0.7538, 0.9527], ["Sr", 0.714, 0.2583, 0.9407], ["O", 0.1711, 0.0117, 0.4938], ["O", 0.4999, 0.2647, 0.9474], ["Sr", 0.4236, 0.8961, 0.7868], ["Sr", 0.1736, 0.8328, 0.53], ["O", 0.7561, 0.7756, 0.4237], ["Sr", 0.4349, 0.2545, 0.7735], ["O", 0.1303, 0.8697, 0.6711], ["Sr", 0.0523, 0.2537, 0.4325], ["Sr", 0.5806, 0.4876, 0.8216], ["Sr", 0.4895, 0.4233, 0.6616], ["Sr", 0.0321, 0.6468, 0.4598], ["O", 0.9018, 0.0628, 0.6496], ["O", 0.1465, 0.1056, 0.3927], ["Sr", 0.2055, 0.3795, 0.7011], ["Sr", 0.2381, 0.0233, 0.8639], ["Sr", 0.4795, 0.4916, 0.9481], ["O", 0.3862, 0.8824, 0.9835], ["O", 0.8732, 0.9001, 0.9776], ["O", 0.9179, 0.7857, 0.8168], ["O", 0.7, 0.6763, 0.548], ["Sr", 0.2621, 0.7387, 0.9508], ["O", 0.016, 0.8526, 0.7434], ["O", 0.4912, 0.4806, 0.4221], ["O", 0.1906, 0.948, 0.5841], ["O", 0.3789, 0.4165, 0.8142], ["O", 0.1718, 0.5234, 0.7554], ["O", 0.8814, 0.3678, 0.6731], ["Sr", 0.0401, 0.4047, 0.5269], ["Sr", 0.452, 0.2705, 0.5926], ["O", 0.765, 0.0931, 0.5764], ["O", 0.7619, 0.5463, 0.7828], ["Sr", 0.9322, 0.5571, 0.641], ["Sr", 0.7524, 0.5067, 0.7072], ["O", 0.8949, 0.6515, 0.6998], ["Sr", 0.9779, 0.9811, 0.5902], ["O", 0.6894, 0.5043, 0.9566], ["Sr", 0.6849, 0.7771, 0.8295], ["O", 0.6448, 0.8621, 0.8868], ["O", 0.0687, 0.1882, 0.5942], ["Sr", 0.1139, 0.6738, 0.7087], ["O", 0.3568, 0.8837, 0.3953], ["Sr", 0.1553, 0.3769, 0.6103], ["Sr", 0.5143, 0.2735, 0.4397], ["O", 0.3061, 0.7681, 0.7443], ["Sr", 0.5394, 0.8165, 0.6781], ["O", 0.595, 0.6045, 0.6691], ["Sr", 0.8018, 0.3694, 0.4611], ["O", 0.0174, 0.9974, 0.8879], ["Sr", 0.2232, 0.1387, 0.5455], ["O", 0.6519, 0.9373, 0.7959], ["O", 0.7772, 0.1641, 0.8877], ["O", 0.8846, 0.3567, 0.3957], ["Sr", 0.9795, 0.9855, 0.7925], ["O", 0.6072, 0.8663, 0.6142], ["Sr", 0.0549, 0.0036, 0.95], ["Sr", 0.9127, 0.8597, 0.6735], ["O", 0.5003, 0.0546, 0.4232], ["Sr", 0.2792, 0.4976, 0.4145], ["Sr", 0.6864, 0.0502, 0.6378], ["Sr", 0.6718, 0.0494, 0.7446], ["Sr", 0.4137, 0.158, 0.6859], ["Sr", 0.7022, 0.46, 0.5432], ["O", 0.3803, 0.9749, 0.6563], ["O", 0.8587, 0.5558, 0.4921], ["Sr", 0.6741, 0.6603, 0.9137], ["Sr", 0.5645, 0.6582, 0.6005], ["O", 0.1292, 0.6158, 0.5178], ["O", 0.1957, 0.9468, 0.8049], ["Sr", 0.41, 0.9285, 0.5931], ["Sr", 0.949, 0.1826, 0.701], ["Sr", 0.7179, 0.9949, 0.4303], ["O", 0.9609, 0.7582, 0.6119], ["O", 0.205, 0.5252, 0.9565], ["Sr", 0.8019, 0.9702, 0.911]]}, "definitions": "The barrier for holes is the channel's valence edge less the insulator's, and that for electrons is the insulator's conduction edge less the channel's. By our own rule, the glass's valence edge passes over one filled level for every 20 anions, which in oxides usually puts it 0.2 to 0.7 eV under the highest, and with nitrogen can put it further. Its conduction edge passes over up to as many empty levels that are spread over fewer than ten atoms.", "run_times": ["r²SCAN and HSE06 on the channel's crystal in our DFT code (8 atoms): 46 s on 16 vCPUs (Intel Xeon).", "melt, quench and vibrations of the glass with PET-MAD, 6 runs (100 atoms): 852 to 1,405 s each on 4 vCPUs (AMD EPYC, Intel Xeon).", "r²SCAN relaxation of the glass in our DFT code, 6 runs (100 atoms): 129 to 1,080 s each on 16 vCPUs (AMD EPYC, Intel Xeon).", "levels of the glass in our DFT code, once with HSE06 and twice with dielectric-dependent PBE0, 6 runs (100 atoms): 289 to 394 s each on 16 vCPUs (AMD EPYC, Intel Xeon).", "melt and quench of the insulator on the channel with PET-MAD, 10 runs (226 atoms): 656 to 1,716 s each on 16 vCPUs (AMD EPYC, Intel Xeon).", "r²SCAN relaxation of the stack in our DFT code, 10 runs (226 atoms): 315 to 795 s each on 16 vCPUs (Intel Xeon)."]}